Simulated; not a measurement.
{"formula": "AlWO4", "space_group": "C2/m", "property": "point defect", "of": {"defect": "interstitial H"}, "method": {"name": "DD-RSH-CAM supercell at one k-point, with the atoms held where r²SCAN left them after a search in PBEsol, and corrected for its size", "program": "VASP 6.6.1, with our DFT code for the band gap and the permittivities, and pydefect 0.10.1 for the correction", "known_error": "This sort of defect wasn't checked systematically, but donors' levels deeper than 0.1 eV were 0.4 eV from measured ones on average, and anion vacancies' 0.2 eV."}, "notes": ["Charges from +1 to −1 were calculated, in a supercell of 96 atoms whose images lie 10.8 Å apart. There, at one mean-value k-point, away from Γ, VASP relaxed 14 defect structures with PBEsol, and then, with r²SCAN, the best at each charge that the defect held. A relaxation stops, often at its first step in the second functional, once it is predicted to gain under 4 meV more in the first or 8 meV in the second, and that gain is counted. One that runs out of steps may have up to 50 meV left. The size correction (after Kumagai and Oba) uses a static permittivity of 9 to 31 by axis.", "Only its likeliest places were calculated, so a lower one may have been missed. Only the nearest neighbours are listed, so longer bonds may be left out.", "The remaining notes are on the crystal's structure and ground state.", "The gap in r²SCAN is typically 20 to 30% too narrow, by our tests."], "structure": {"cell": {"a": 9.112, "b": 5.72, "c": 4.56, "beta": 92.32}, "sites": [["Al", "4i", 0.2395, 0, 0.511], ["W", "4g", 0, 0.2721, 0], ["O", "4i", 0.0978, 0, 0.8001], ["O", "4i", 0.3851, 0, 0.2226], ["O", "8j", 0.1503, 0.2539, 0.3021]], "relaxed_in": "r²SCAN", "starting_structure": "a measured one from the Crystallography Open Database"}, "values": {"host_band_gap_eV": 2.97, "stable_charges": [1, 0], "further_charges_may_be_stable": true, "transition_levels": [{"charges": "+1/0", "above_valence_band_eV": 2.21, "below_conduction_band_eV": 0.76}]}, "ground_state": {"method": "r²SCAN", "program": "our DFT code", "energy_above_hull_meV_per_atom": 0, "magnetic_order": "none"}, "notes_on_the_results": {"notes": ["VASP then ran DD-RSH-CAM on three of the defect's structures and on the perfect cell, with the atoms held. Those are the states that were stable in r²SCAN or might become so, and the hybrid hasn't tested any other charge. The valence-band top is the perfect cell's highest level, moved by r²SCAN's step from its k-point to the true top, and the gap of 3.0 eV is DD-RSH-CAM's by our DFT code. These values leave out spin–orbit coupling, which narrows the ground state's gap by 0.02 eV. DD-RSH-CAM's share of exact exchange falls from 100% at short range to 19% at long range, which is the inverse of the crystal's electronic permittivity, and is half way between at 0.3 Å. Where a band edge is made of d levels whose shell isn't full, DD-RSH-CAM's gap can be far too wide: by 1 to 3 eV in the monoxides from MnO to NiO (Liu et al., 2020, J. Phys.: Condens. Matter 32, 015502). In our tests it is 0.7 eV too wide in TiO₂, whose shell is empty, and in LiCoO₂, whose cobalt has no moment, it is 6.5 eV where HSE06 gives 4.2.", "As the Fermi level rises through the gap, the defect's charge goes from +1 to 0. (+1/0) lies 2.21 eV above the valence-band top and 0.76 eV below the conduction-band bottom. No negative state was found to be stable in the gap (but no starting structure put a second electron into the first one's distortion).", "Counting from the valence-band top, the study from r²SCAN's energies, in HSE06's gap of 2.3 eV, has (+1/0) at 1.59 eV. That puts (+1/0) 0.75 eV below HSE06's conduction-band bottom. That study's energy at a charge of 0 isn't plain r²SCAN's, whose self-interaction tends to spread a carrier. The trapped electron's energy is taken from its orbital, as calculated in the same structure without that carrier.", "At a charge of +1, it has 1 O at 0.99 Å. At a charge of 0, with one unpaired electron and 73% of the atoms' spin on two W, it has 1 O at 0.99 Å.", "With self-interaction taken out, the study in r²SCAN traps an electron 0.75 eV from the conduction-band bottom, at a charge of 0. Methods can differ by half an eV or more on such a carrier, even on one structure."]}, "run_times": {"this_property": ["Our DFT code, r²SCAN DFPT permittivity and Born charges with their ground state (12 atoms, 192 k-points, 256-point k-mesh for the field's response in a reduced basis): 1.9 min on 16 vCPUs (AMD EPYC).", "Our DFT code, RPA@r²SCAN dielectric matrix at one q-point with its ground state (12 atoms, 6 k-points, 1,066 empty bands, 150 eV screening cutoff): 13 s on 16 vCPUs (AMD EPYC).", "Our DFT code, DD-RSH-CAM single point (12 atoms, 126 k-points): 53 s on 16 vCPUs (AMD EPYC).", "Our DFT code, DD-RSH-CAM's screened stand-in single point with band energies (12 atoms, 126 k-points, bands at 4 k-points): 83 s on 16 vCPUs (AMD EPYC).", "Our DFT code, r²SCAN single point (12 atoms, 80 k-points): 4 s on 4 vCPUs (AMD EPYC).", "Our DFT code, HSE06 single point with band energies (12 atoms, 126 k-points, bands at 4 k-points): 43 s on 16 vCPUs (AMD EPYC).", "Our DFT code, r²SCAN single point with band energies (12 atoms, 189 k-points, bands at 4 k-points): 7 s on 4 vCPUs (AMD EPYC).", "Our DFT code, r²SCAN DFPT Γ-point phonons, permittivity and Born charges with their ground state (12 atoms, 192 k-points, 256-point k-mesh for the field's response in a reduced basis): 5.9 min on 16 vCPUs (AMD EPYC).", "pydefect, finite-size charge corrections, 24 runs: 2 to 3 s each on 4 vCPUs (AMD EPYC), summing to 59 s.", "Its runs, timed or not, include those on the perfect crystal, and the semilocal search for the defect's structures."]}}